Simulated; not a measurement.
{"formula": "BaAg2SnSe4", "space_group": "I222", "property": "lattice thermal conductivity", "of": {"temperature_K": 300}, "method": {"name": "the phonons' Boltzmann equation with three-phonon, four-phonon and isotope scattering, and wave-like tunnelling between branches, on forces from r²SCAN+rVV10", "program": "The DFT code, phono3py 4.13 and FourPhonon 1.3, with our own scripts for the force constants", "known_error": "In our test of r²SCAN near 300 K on 7 crystals with such strongly damped phonons, it was typically a factor of 1.4 from the measured value, and mostly too low."}, "notes": ["The conductivity is a mean over directions, for the perfect lattice as it is at 0 K, whether or not that survives to this temperature.", "The force constants were fitted to the forces in 178 randomly displaced supercells, with Born charges found by perturbation theory with r²SCAN.", "The strongest bonds set the cubic forces' share, which says little of a loosely held atom.", "The carriers' medians are weighted by the heat that each mode carries, and that of the free path needn't be the product of the other two. These medians follow whichever modes still carry the heat, so more scattering can raise them.", "Branches are counted from the lowest at each wavevector.", "The phonons' mesh has 1,458 wavevectors, and a listed mode's share of the heat is that of all its equivalent wavevectors together. The modes nearest Γ also stand for the longer waves that the mesh misses, so their shares, and those of the lowest frequencies, depend on the mesh. The four-phonon rates are sampled at random, so the lifetime and share of a mode that is scattered mostly that way can be far off.", "Tunnelling between branches is in the conductivity, and is left out of the shares of the heat and of the medians.", "The grains' walls are taken to scatter every phonon. The values by axis within one grain have the bulk crystal's tunnelling.", "Wavevectors q are in the reciprocal axes of the conventional cell.", "The values leave out spin–orbit coupling.", "The remaining notes are on the crystal's structure and ground state.", "r²SCAN+rVV10 puts Cu's and Ag's filled d levels too high, so such a compound's gap is typically 0.6 to 1.1 eV too narrow, and can close."], "caution": "Some of these results are doubtful; see the notes after them.", "values": {"conductivity_W_per_m_K": 0.53, "conductivity_by_axis_W_per_m_K": {"a": 0.67, "b": 0.45, "c": 0.47}, "isotopically_pure_conductivity_W_per_m_K": 0.53, "conductivity_in_100_nm_grains_W_per_m_K": 0.45, "conductivity_by_axis_within_one_100_nm_grain_W_per_m_K": {"a": 0.58, "b": 0.4, "c": 0.37}, "frequency_below_which_heat_is_carried_in_100_nm_grains_cm-1": {"50%": 26, "90%": 90}, "percent_of_heat_by_the_lowest_three_branches_in_100_nm_grains": 66, "lattice_thermal_diffusivity_mm2_per_s": 0.37, "isochoric_heat_capacity_MJ_per_m3_K": 1.44, "heat_carriers": {"median_free_path_nm": 14, "median_speed_km_per_s": 1.4, "median_lifetime_ps": 8.6, "percent_of_heat_capacity_that_carries_half_the_heat": 0.55}, "frequency_below_which_heat_is_carried_cm-1": {"50%": 23, "90%": 82}, "percent_of_heat_by_frequency_cm-1": {"0 to 20": 44, "20 to 40": 29, "40 to 60": 12, "60 to 80": 4, "80 to 100": 5, "100 to 120": 2, "over 120": 4}, "percent_of_heat_by_branch": {"1": 27, "2": 27, "3": 19, "4": 2, "5": 4, "6": 3, "7 to 24": 17}, "modes_that_carry_the_most_heat": [{"branch": 3, "at": "q = (1/9, 0, 0)", "equivalent_wavevectors": 2, "frequency_cm-1": 20, "speed_km_per_s": 3.7, "lifetime_ps": 18, "percent_of_heat": 3.3}, {"branch": 3, "at": "q = (1/9, 0, 1/9)", "equivalent_wavevectors": 4, "frequency_cm-1": 23, "speed_km_per_s": 3.4, "lifetime_ps": 14, "percent_of_heat": 3.3}, {"branch": 1, "at": "q = (0, 0, 1/9)", "equivalent_wavevectors": 2, "frequency_cm-1": 6, "speed_km_per_s": 1.6, "lifetime_ps": 120, "percent_of_heat": 3.0}, {"branch": 3, "at": "q = (0, 0, 1/9)", "equivalent_wavevectors": 2, "frequency_cm-1": 12, "speed_km_per_s": 2.7, "lifetime_ps": 32, "percent_of_heat": 2.4}, {"branch": 2, "at": "q = (0, 0, 1/9)", "equivalent_wavevectors": 2, "frequency_cm-1": 7, "speed_km_per_s": 1.4, "lifetime_ps": 110, "percent_of_heat": 2.4}, {"branch": 2, "at": "q = (1/9, 1/9, 1/9)", "equivalent_wavevectors": 8, "frequency_cm-1": 14, "speed_km_per_s": 1.5, "lifetime_ps": 26, "percent_of_heat": 2.3}, {"branch": 1, "at": "q = (1/9, 0, 0)", "equivalent_wavevectors": 2, "frequency_cm-1": 8, "speed_km_per_s": 1.6, "lifetime_ps": 67, "percent_of_heat": 2.2}, {"branch": 2, "at": "q = (1/9, 1/9, 0)", "equivalent_wavevectors": 4, "frequency_cm-1": 11, "speed_km_per_s": 1.5, "lifetime_ps": 41, "percent_of_heat": 2.1}], "heat_capacity_weighted_anharmonic_linewidth_percent_of_frequency": 7.1, "that_linewidth_without_four_phonon_scattering_percent": 3.6, "cubic_forces_at_classical_thermal_displacements_percent_of_harmonic": 22, "four_phonon_percent_of_heat_carrying_phonons_scattering": 27, "tunnelling_percent_of_conductivity": 27}, "measured": ["The measured thermal conductivity of the lattice is 0.5 W/(m K), at 300 K (Li et al., Materials Today Physics, 2019).", "Defects scatter too, so a real sample's value tends to lie below a perfect crystal's.", "Measured: thermal conductivity 0.5 W/(m K) (298 K, lattice part)."], "structure": {"cell": {"a": 7.14, "b": 7.463, "c": 8.339}, "sites": [["Ag", "4i", 0, 0, 0.3208], ["Ba", "2b", 0.5, 0, 0], ["Sn", "2d", 0, 0.5, 0], ["Se", "8k", 0.205, 0.3019, 0.1738]], "relaxed_in": "r²SCAN+rVV10", "starting_structure": "a measured one from the Crystallography Open Database"}, "ground_state": {"method": "r²SCAN+rVV10", "program": "dft", "energy_above_hull_meV_per_atom": 0, "magnetic_order": "none"}, "notes_on_the_results": {"notes": ["The conductivity would be 35% higher without four-phonon scattering, and unchanged in the relaxation-time approximation.", "Our own correction for the longest sound waves, which phono3py's mesh samples poorly, gives 10% of the conductivity.", "Tunnelling isn't calculated again for the mean values without four-phonon scattering, with one isotope of each element and in grains, but is held at 0.14 W/(m K).", "By the fitted force constants, the lowest optical mode at Γ is 35 cm⁻¹, with 37% of its kinetic energy on Ba, 36% on Ag and 27% on Se; and the lowest mode of the waves that double the cell, at q = (1/2, 1/2, 0), is 29 cm⁻¹, with 59% of its kinetic energy on Ag and 34% on Se. Under 40 cm⁻¹ the fit can be off by tens of cm⁻¹, and can hide a weak instability.", "At 300 K its phonons are strongly damped. Heat then also shifts their frequencies, which is left out, and can change the value by a third or more.", "A separate calculation of its harmonic spectrum, by frozen waves, found no imaginary mode at its own wavevectors."]}, "run_times": {"this_property": ["Drawing of randomly displaced supercells: 2 s on 4 vCPUs (AMD EPYC).", "r²SCAN+rVV10 single point, 182 runs: from 16 s (32 atoms, 16 k-points) to 90 s (24 atoms, 96 k-points) on 16 vCPUs, summing to 92 min.", "r²SCAN DFPT permittivity and Born charges with their ground state (8 atoms, 192 k-points, 8×8×8 k-mesh for the density and further k-points of its own for the field's response): 73 s on 16 vCPUs (AMD EPYC).", "phono3py and FourPhonon, phonon Boltzmann transport with three-phonon scattering and randomly sampled four-phonon processes, after a fit of force constants to given forces (8 atoms, 1,458 three-phonon q-points): 4.6 min on 16 vCPUs (Intel Xeon).", "Together these used 26 vCPU-hours."]}}